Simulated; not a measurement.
{"formula": "BaGeSi3O9", "space_group": "P-6c2", "property": "point defect", "of": {"defect": "P on Si's site"}, "method": {"name": "HSE06 supercell at one k-point, with the atoms held where r²SCAN left them after a search in PBEsol, and corrected for its size", "program": "VASP 6.6.1, with our DFT code for the band gap and the permittivities, and pydefect 0.10.1 for the correction", "known_error": "Twenty donors' levels were 0.13 eV from measured ones on average, but the eight deeper than 0.1 eV were 0.3 off and the worst 1.2."}, "notes": ["Charges from +1 to −1 were calculated, in a supercell of 84 atoms whose images lie 9.6 Å apart. There, at one mean-value k-point, away from Γ, VASP relaxed twelve defect structures with PBEsol, and then, with r²SCAN, the best at each charge that the defect held. A relaxation stops, often at its first step in the second functional, once it is predicted to gain under 4 meV more in the first or 8 meV in the second, and that gain is counted. One that runs out of steps may have up to 50 meV left. The size correction (after Kumagai and Oba) uses a static permittivity of 7.6 to 8.5 by axis.", "Only the nearest neighbours are listed, so longer bonds may be left out.", "The remaining notes are on the crystal's structure and ground state.", "The gap in r²SCAN is typically 20 to 30% too narrow, by our tests."], "caution": "Some of these results are doubtful; see the notes after them.", "structure": {"cell": {"a": 6.599, "c": 9.572}, "sites": [["Ba", "2a", 0, 0, 0], ["Ge", "2c", "1/3", "2/3", 0], ["Si", "6k", 0.4529, 0.039, 0.25], ["O", "6k", 0.4075, 0.2635, 0.25], ["O", "12l", 0.1013, 0.4281, 0.1097]], "relaxed_in": "r²SCAN", "starting_structure": "a calculated one from the Materials Cloud three-dimensional crystals database, as copied in the data set Massive Atomic Diversity"}, "values": {"host_band_gap_eV": 6.0, "stable_charges": null, "transition_levels": [{"charges": "+1/-1", "above_valence_band_eV": null, "below_conduction_band_eV": null}]}, "ground_state": {"method": "r²SCAN", "program": "our DFT code", "energy_above_hull_meV_per_atom": 0, "magnetic_order": "none"}, "notes_on_the_results": {"notes": ["VASP then ran HSE06 on three of the defect's structures and on the perfect cell, with the atoms held. Those are the states that were stable in r²SCAN or might become so, and the hybrid hasn't tested any other charge. The valence-band top is the perfect cell's highest level, moved by r²SCAN's step from its k-point to the true top, and the gap of 6.0 eV is HSE06's by our DFT code.", "As the Fermi level rises through the gap, the defect's charge seems to go from +1 to −1. (+1/−1) isn't settled: at a charge of 0, the study in r²SCAN, with self-interaction taken out, traps its electron, and the hybrid binds it less than that study does, and by under 0.6 eV if at all, on a structure from that study. Whatever that state's energy, the charges +1 and −1 cross 5.07 eV above the valence-band top and 0.93 eV below the conduction-band bottom, so the donor level is at least that deep. The charge of −1 may not be stable at all, since the state at a charge of 0 may lie lower.", "Counting from the valence-band top, the study from r²SCAN's energies, in the same gap, has (+1/0) at 4.83 eV; (0/−1) unsettled at 5.20 eV. That study's energy at a charge of 0 isn't plain r²SCAN's, whose self-interaction tends to spread a carrier. The trapped electron's energy is taken from its orbital, as calculated in the same structure without that carrier. Not all of that study's levels are settled.", "At a charge of +1, it has 4 O at 1.51 to 1.57 Å, where Si had 4 O at 1.61 to 1.65 Å. At a charge of −1, it has 3 O at 1.60 to 1.71 Å, where Si had 4 O at 1.61 to 1.65 Å (of which 1 O is now 2.77 Å away), and one O atom has moved 1.2 Å away from the defect's site.", "With self-interaction taken out, the study in r²SCAN traps an electron 1.17 eV from the conduction-band bottom, at a charge of 0. Methods can differ by half an eV or more on such a carrier, even on one structure.", "These further numbers aren't settled. A state at a charge of 0 isn't counted, since a carrier is bound less than in r²SCAN with its self-interaction taken out. If it is counted, then by HSE06's own states, at +1, 0 and −1, the metastable (+1/0) lies 0.39 eV below the conduction-band bottom.", "HSE06 often makes so wide a gap too narrow, by a few tenths of an eV or, in the widest, by over 2 eV, so levels may lie further from one edge or both than is given, and one just inside the true gap may be missed."]}, "run_times": {"this_property": ["Our DFT code, r²SCAN single point (28 atoms, 48 k-points): 13 s on 4 vCPUs (AMD EPYC).", "Our DFT code, HSE06 single point with band energies (28 atoms, 18 k-points, bands at 1 k-point): 77 s on 16 vCPUs (AMD EPYC).", "Our DFT code, r²SCAN single point with band energies (28 atoms, 75 k-points, bands at 4 k-points): 19 s on 4 vCPUs (AMD EPYC).", "Our DFT code, r²SCAN DFPT Γ-point phonons, permittivity and Born charges with their ground state (28 atoms, 48 k-points, further k-points of its own for the field's response): 85 s on 16 vCPUs (AMD EPYC).", "pydefect, finite-size charge corrections, 21 runs: 2 to 4 s each on 4 vCPUs, summing to 52 s.", "Its runs, timed or not, include those on the perfect crystal, and the semilocal search for the defect's structures."]}}